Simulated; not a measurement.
{"formula": "CaNi2(O2)(PO4)2", "space_group": "Fddd", "property": "Bader charges", "method": {"name": "r²SCAN+U (U = 2.4 eV on Ni), with Bader's analysis of the density", "program": "our DFT code", "known_error": "In our tests on over 100 crystals, our DFT code's and VASP's mean charges of an element differed by 0.01 e in the median, and by about 0.3 e at most, in perchlorates, where our DFT code's match a calculation with all the electrons."}, "notes": ["Sites are numbered by element in the order of the structure's list, and are given only where an element's atoms differ by 0.05 e or more.", "A Bader charge is not an oxidation state: in a salt it's usually smaller, and in an alloy it also counts how the atoms share the space.", "Our own script averages the atoms' charges, and gives any maximum of the density on a bond between two like atoms of a non-metal or metalloid to those atoms.", "Electrons between the atoms, as in an electride, count as an atom's unless the density has a maximum there.", "The remaining notes are on the crystal's structure and ground state.", "r²SCAN+U can choose the wrong magnetic order, or give one to a crystal that really has none."], "caution": "The crystal's structure or ground state is in some doubt; see the notes after the results.", "values": {"mean_charges_e": {"Ca": 1.68, "Ni": 1.45, "P": 3.88, "O": -1.23}, "charges_of_unlike_sites_e": {"O1": -0.21, "O2": -1.49, "O3": -1.49}, "mean_basin_volumes_Å3": {"Ca": 11.9, "Ni": 8.8, "P": 2.7, "O": 12.9}}, "structure": {"origin_choice": 2, "cell": {"a": 6.985, "b": 12.548, "c": 14.923}, "sites": [["Ca", "8a", 0.125, 0.125, 0.125], ["Ni", "16d", 0.5, 0.5, 0.5], ["P", "16g", 0.125, 0.125, 0.3314], ["O", "16g", 0.125, 0.125, 0.5828], ["O", "32h", 0.0491, 0.3622, 0.5191], ["O", "32h", 0.1, 0.0256, 0.8596]], "relaxed_in": "r²SCAN+U (U = 2.4 eV on Ni)", "starting_structure": "a calculated one from the Alexandria database"}, "ground_state": {"method": "r²SCAN+U", "program": "our DFT code", "energy_above_hull_meV_per_atom": null, "magnetic_order": "ferrimagnetic"}, "notes_on_the_results": {"notes": ["The remaining notes are on the crystal's structure and ground state.", "The crystal holds O₂ or O₃ units that are hardly reduced. They gain from oxygen's fitted energy without having reacted, so it looks more stable than it is.", "The ground state's Fermi level lies about 1.1 eV below a gap of about 1.4 eV, with 4 holes between them for every 30 atoms. The crystal's O₂ or O₃ groups have unpaired electrons, which r²SCAN+U spreads into a band. The superoxides of K, Rb and Cs are really insulators (Kováčik et al., 2012, arXiv:1206.1423), and this crystal may well be one too."]}, "run_times": {"this_property": ["Our DFT code, r²SCAN+U single point with Bader charges (30 atoms, 300 k-points, spin-polarised): 2.6 min on 16 vCPUs (Intel Xeon)."]}}